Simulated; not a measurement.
{"formula": "ScRhCuSn", "space_group": "F-43m", "property": "Mössbauer parameters", "of": {"nucleus": "119Sn"}, "method": {"name": "r²SCAN", "program": "dft", "known_error": "In our tests its isomer shifts missed 27 measured ones by 0.12 mm/s on average, and its splittings were typically a quarter off, and too large for tin(II)."}, "notes": ["The parameters are for atoms at rest. Velocities are for the γ ray of 23.87 keV.", "The isomer shift is against CaSnO₃ or SnO₂, from the density at the nucleus by a straight line that is fitted to the measured shifts of 27 sites. How well it ranks similar crystals hasn't been tested.", "The values leave out spin–orbit coupling."], "values": {"sites": {"Sn": {"isomer_shift_mm_per_s": 1.33, "quadrupole_splitting_mm_per_s": 0}}}, "structure": {"cell": {"a": 6.4}, "sites": [["Sc", "4a", 0, 0, 0], ["Rh", "4c", 0.25, 0.25, 0.25], ["Cu", "4d", 0.75, 0.75, 0.75], ["Sn", "4b", 0.5, 0.5, 0.5]], "relaxed_in": "r²SCAN", "starting_structure": "a calculated one from the Open Quantum Materials Database"}, "ground_state": {"method": "r²SCAN", "program": "dft", "energy_above_hull_meV_per_atom": 103, "magnetic_order": "none"}, "notes_on_the_results": {"notes": ["By Löwdin's projections, Sn's valence shell holds 1.35 s and 3.27 p electrons. These counts move charge from anions to cations, so they compare only between sites with like neighbours, and to about 0.03 electron. In a few test crystals an s electron was worth about +3.6 mm/s of shift, and a p electron −0.4."]}, "run_times": {"this_property": ["r²SCAN single point with electric field gradients, 2 runs (4 atoms): 15 s (18×18×18 k-mesh) and 28 s (25×25×25 k-mesh) on 4 vCPUs (AMD EPYC).", "r²SCAN single point (4 atoms, 15×15×15 k-mesh): 9 s on 4 vCPUs (AMD EPYC).", "Together these used 3.5 vCPU-minutes."]}}